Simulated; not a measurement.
{"formula": "MnS3O9", "space_group": "Cc", "property": "band gap", "method": {"name": "HSE06, without phonons or spin–orbit coupling", "program": "dft", "known_error": "In our tests on eight chalcogenides of divalent manganese, HSE06 missed the measured gap by 0.3 eV on average, and was about 1 eV too narrow in the one oxide."}, "notes": ["HSE06's band edges were sought on its k-mesh, at points where the ground state's bands lie at or near their edges, and where its own levels pointed to a narrower gap. So a place that symmetry doesn't fix is usually taken from those bands, and is only rough.", "Excitations within a partly filled d shell can absorb light far below this gap.", "Coordinates of k are in the reciprocal axes of the conventional cell.", "The remaining notes are on the crystal's structure and ground state.", "r²SCAN+U can choose the wrong magnetic order, or give one to a crystal that really has none."], "caution": "The crystal's structure or ground state is in some doubt; see the notes after the results.", "values": {"band_gap_eV": 3.25, "gap_type": "indirect", "valence_top_at": "zone-boundary point k = (0.5, 0.5, −0.5)", "conduction_bottom_at": "zone-boundary point k = (0.5, 0.5, 0)", "least_direct_gap_eV": 3.29, "least_direct_gap_at": "near k = (0.88, 0.23, −0.08)", "sizes_of_the_largest_moments_within_atomic_spheres_μB": {"Mn": 4.24}}, "structure": {"cell": {"a": 15.583, "b": 7.318, "c": 9.073, "beta": 132.54}, "sites": [["Mn", "4a", 0, 0.2572, 0], ["S", "4a", 0.145, 0.4371, 0.8723], ["S", "4a", 0.2619, -0.0082, 0.8761], ["S", "4a", 0.3827, 0.436, 0.6676], ["O", "4a", 0.0468, 0.4455, 0.2202], ["O", "4a", 0.1232, 0.3341, 0.9813], ["O", "4a", 0.1415, 0.0675, 0.244], ["O", "4a", 0.2423, 0.4129, 0.5359], ["O", "4a", 0.1918, 0.3337, 0.806], ["O", "4a", 0.319, 0.0377, 0.3026], ["O", "4a", 0.4339, 0.3117, 0.8287], ["O", "4a", 0.4083, 0.3704, 0.2207], ["O", "4a", 0.3917, 0.3868, 0.5226]], "relaxed_in": "r²SCAN+U (U = 1.7 eV on Mn)", "starting_structure": "a calculated one from the Alexandria database"}, "ground_state": {"method": "r²SCAN+U", "program": "dft", "energy_above_hull_meV_per_atom": 35, "band_gap_eV": 2.04, "magnetic_order": "antiferromagnetic"}, "notes_on_the_results": {"notes": ["The remaining notes are on the crystal's structure and ground state.", "The crystal's relaxation moved far from the starting structure.", "Started from a learned potential's guess instead, DFT relaxes the crystal into another form, with space group Cc and 14.01 Å³ per atom, which is 11 meV per atom lower, and which the energy above the hull doesn't count."]}, "run_times": {"this_property": ["HSE06 single point with band energies (26 atoms, 3×3×3 k-mesh, bands at 7 k-points, spin-polarised): 2.0 min on 16 vCPUs (AMD EPYC)."]}}